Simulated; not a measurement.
{"formula": "CaCu2In5", "space_group": "Immm", "property": "optical response and colour of a metal", "method": {"name": "r²SCAN", "program": "dft", "known_error": "In our tests on 21 metals, its reflectance near 633 nm missed the measured one by 4 percentage points in the median, but by 19 to 28 in copper, TiN and AuAl₂, and in an earlier test by 38 in VN."}, "notes": ["The spectrum is that of independent particles, without local fields or spin–orbit coupling. The free electrons' damping isn't calculated, but taken as 0.1 eV. The transitions between bands are smeared by 0.1 eV, and their lifetimes, which would smooth peaks and dips, are left out.", "A reflectance is a flat surface's at normal incidence, and the colour is that of its mirror reflection in daylight. They and ε are means over polarisations. The film is free-standing and has that mean ε, and the sunlight is AM1.5G. The sphere is far smaller than the wavelength, and a value for a range is a mean over photon energy.", "r²SCAN puts the filled d bands of Cu too high, so any transitions from them begin too low, in a true metal by some tenths of an eV.", "The lowest plasmon is taken as the first energy at which ε₁ rises through zero with an ε₂ under 2, or under 5 if that zero is sharp. The strongest peak of energy loss can lie far higher. Over 8 eV ε₁ often grazes zero, so the plasmon can be many eV wide, and another zero could have counted. Its energy hasn't been tested against measurement."], "values": {"unscreened_plasma_energy_of_free_electrons_eV": 5.09, "least_unscreened_plasma_energy_over_polarisations_eV": 4.42, "polarisation_of_plasmon_and_onset": "along a", "lowest_plasmon_eV": 11.62, "interband_onset_eV": null, "reflectance_percent": {"450 nm": 69, "550 nm": 73, "633 nm": 74, "650 nm": 74}, "permittivity_at_633_nm": {"ε1": -21, "ε2": 32}, "interband_ε2": {"0.5 eV": 46, "0.75 eV": 52, "1 eV": 49, "1.25 eV": 55, "1.5 eV": 50, "2 eV": 29, "3 eV": 12, "5 eV": 4.0}, "plasmonic_quality_−ε1/ε2_at_633_nm": 0.68, "colour_CIELAB": {"L*": 89, "a*": 0, "b*": 3, "C*": 3}, "sunlight_absorbed_by_an_opaque_piece_percent": 29, "daylight_through_a_10_nm_film_percent": 15, "width_of_hyperbolic_range_eV": 0.0, "absorption_of_a_small_sphere_in_water_um2_per_um3": {"400 to 700 nm": 10, "700 to 1350 nm": 2.7}, "mean_interband_ε2_from_800_to_2500_nm": 51}, "structure": {"cell": {"a": 4.311, "b": 7.806, "c": 10.595}, "sites": [["Ca", "2a", 0, 0, 0], ["Cu", "4j", 0.5, 0, 0.2518], ["In", "2d", 0.5, 0, 0.5], ["In", "8l", 0, 0.1975, 0.3485]], "relaxed_in": "r²SCAN", "starting_structure": "a calculated one from the Alexandria database"}, "ground_state": {"method": "r²SCAN", "program": "dft", "energy_above_hull_meV_per_atom": 63, "magnetic_order": "none"}, "notes_on_the_results": {"notes": ["The free electrons' plasma energy is 5.09 eV (6.0 along a, 4.4 along b and 4.7 along c). The plasmon is given for light polarised along a, where the crystal conducts best. With the transitions between bands, the lowest plasmon lies at 11.62 eV, where that polarisation's ε₁ rises through zero and ε₂, with the free electrons' part, is 0.33.", "Up to 8 eV, the mean ε₂ of the transitions between bands has a local peak of 55 at 1.3 eV. For light polarised along a, the ε₂ of the transitions between bands is already over 1 at 0.3 eV, the lowest energy that is looked at, so no onset is given. A clear window, in which it stays under 1 just above the plasmon, is looked for only where the plasmon lies under 5 eV.", "At 633 nm, depending on the polarisation, it reflects 74% along a, 72% along b and 77% along c, a contrast of 6 points by the unrounded values.", "The absorption of a small sphere of it in water has no strong, clear peak between 0.5 and 5 eV, but rises to 110 μm² per μm³ by 5 eV. The sphere's plasmon needs ε₁ near −3.5 and a small ε₂.", "From 0.66 eV to 1.47 eV, ε₁ is negative for one polarisation and positive for another. But to count as hyperbolic it has to be larger in size than ε₂ in both, and no such range is 0.05 eV wide. Within that stretch it comes nearest at 1.00 eV, where ε is −13 + 52i along a, 21 + 37i along b and −3.3 + 66i along c.", "The remaining notes are on the crystal's structure and ground state.", "The crystal's relaxation began in space group C2/m with 8 atoms in the primitive cell, and ended within 0.03 Å of the higher symmetry of space group Immm."]}, "run_times": {"this_property": ["r²SCAN single point with independent-particle optics (8 atoms, 320 k-points, 80-point k-mesh for the optics, 114 bands, k·p interpolation between the k-points): 2.4 min on 4 vCPUs (Intel Xeon)."]}}